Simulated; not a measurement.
{"reaction": "Ru(EtCp)(dmpd) + H2 → Ru(EtCp)H + Hdmpd", "what": "Exchange of dmpd in (2,4-dimethylpentadienyl)(ethylcyclopentadienyl)ruthenium (DER) with H2, in the gas", "ligands": {"EtCp": "ethylcyclopentadienyl", "dmpd": "2,4-dimethylpentadienyl"}, "about": "Each species is calculated as one uncharged molecule in vacuum, in its lowest form found, whatever its form in a real solid, liquid or vapour. Molecules are chosen to fill series, and some have never been made.", "series": ["Exchange of dmpd in Ru(dmpd)Z with H2, in the gas", "Exchange of dmpd in Ru(EtCp)(dmpd) with a co-reactant, in the gas"], "method": {"program": "The DFT code, in Gaussian basis sets, with all electrons and scalar relativity (X2C).", "structures": "Shapes, conformers and spins were searched with the learned potential OrbMol-v2. The lowest few of each spin were then relaxed in PBE0-D3(BJ), which also gave the harmonic vibrations. That used x2c-TZVPPall on C and H, and the energies' basis on other atoms.", "energies": "Single points on those structures, each with a search for lower electronic states, in x2c-TZVPPall (quadruple zeta from K on) with added diffuse functions, and with no counterpoise correction. Open shells are unrestricted, and so is a singlet where that lowers it. Each species has the spin that is lowest in ωB97M-V, which is the main method. ωB97M(2) is a double hybrid. Its second-order term can fail badly for a partly filled d shell, above all in the first row.", "CCSD(T)": "On restricted Hartree–Fock orbitals, in x2c-TZVPPall, plus MP2's change on going to x2c-QZVPPall with added diffuse functions. Hf to Hg instead have cc-pwCVTZ-PP and cc-pwCVQZ-PP, with core potentials. The valence is correlated, with any shells just under it, and the rest is frozen. It isn't extrapolated to a complete basis.", "thermal_terms": "An ideal gas at 1 bar, of rigid rotors with PBE0-D3(BJ)'s unscaled harmonic vibrations. The entropy of modes under about 100 cm⁻¹ is damped by Grimme's formula. Only one conformer counts, so entropies and free energies of floppy molecules are rough. All the methods share these terms, and the spin–orbit shift.", "charges_and_bond_orders": "Intrinsic charges and spin populations come from the DFT code's own form of intrinsic atomic orbitals, and bond orders are Wiberg–Mayer indices in similar orbitals.", "spin_orbit_coupling": "Its shift is that of self-consistent two-component PBE0, in a triple-zeta basis with spin–orbit core potentials on heavy atoms. A light degenerate radical has its first-order lowering instead, and a free F, Cl or Br atom has its hydride's shift plus that lowering (an atom's from the DFT code's built-in PBE atom)."}, "check_against_measurements": "This reaction counts as unchecked, as the check had too few cases like it. On 30 measured exchange enthalpies (nearly all the mean, per ligand, of replacing all of a centre's halides, methyls or hydrides with HF or water), ωB97M-V is off by a mean of 5 kJ/mol (11%), and passes the marks that were set beforehand.", "check_of_the_search": "Of 139 random reactions that were searched again, with 2.5 times the effort and other random starts, 0 of 263 species and 2 of 32 saddles came out over 4 kJ/mol lower. The largest fall in a barrier was 41 kJ/mol (13%). The reaction enthalpies moved by a mean of 0.1 kJ/mol (0.04%). That leaves out 1 whose repeat hadn't ended.", "doubts": ["Some of these results are doubtful; see the notes after them."], "products_less_reactants": {"enthalpy_at_298_K_kJ_per_mol": {"ωB97M-V": 268.9, "PBE0-D3(BJ)": 274.0, "r²SCAN-D4": 281.4, "ωB97M(2)": 310.0, "CCSD(T)": 294.8}, "agreement": "The 5 values agree on its sign. They span 41 kJ/mol, or 15% of ωB97M-V's.", "its_parts_kJ_per_mol": {"ωB97M-V electronic energy": 262.5, "spin–orbit shift": -0.6, "PBE0-D3(BJ) zero-point energy": 9.3, "heating to 298 K": -2.2}, "PBE0-D3(BJ)_entropy_at_298_K_J_per_mol_K": 119, "ωB97M-V_Gibbs_energy_at_1_bar_kJ_per_mol": {"298 K": 233, "500 K": 210, "700 K": 189}, "D3(BJ)_dispersion's_part_of_PBE0's_value_kJ_per_mol": 27.5}, "barrier": {"path": "One step, in the reactant's spin, in which one molecule of the co-reactant binds to the centre, and passes a hydrogen to the leaving ligand's donor atom. No other mechanism was searched, and one may be faster. Oxidative addition followed by reductive elimination, a common path on a centre with d electrons to spare, wasn't searched.", "search": "It's the lowest found in 32 tries with the learned potential OrbMol-v2, refined in PBE0-D3(BJ). It was followed downhill to both sides in PBE0-D3(BJ) too.", "check_against_measurements": "This kind of step is unchecked, as the check had no such case. A check on 9 measured activation energies (of β-hydride elimination from alkyls of B, Al and Ga, and of the decay of SiH4, Si2H6 and GeH4) missed its marks, as only 5 gave a saddle in PBE0. With ωB97M-V added for such saddles, 9 of the same cases give one, and ωB97M-V is off by a mean of 10 kJ/mol (6.3%), and most on Si2H6, whose saddle lies under its products. Its changes between like molecules are 83% off, and too few are clear for a verdict.", "notes": ["In enthalpy the saddle lies below the separate products, so parting those takes more than this barrier."], "from_the_separate_reactants_to_the_saddle_without_tunnelling": {"enthalpy_at_298_K_kJ_per_mol": {"ωB97M-V": 192.5, "PBE0-D3(BJ)": 170.4, "r²SCAN-D4": 163.8, "ωB97M(2)": 200.0, "CCSD(T)": 201.0}, "agreement": "The 5 values agree on its sign. They span 37 kJ/mol, or 19% of ωB97M-V's.", "its_parts_kJ_per_mol": {"ωB97M-V electronic energy": 194.8, "spin–orbit shift": -0.3, "PBE0-D3(BJ) zero-point energy": 3.9, "heating to 298 K": -6.0}, "PBE0-D3(BJ)_entropy_at_298_K_J_per_mol_K": -112, "ωB97M-V_Gibbs_energy_at_1_bar_kJ_per_mol": {"298 K": 226, "500 K": 250, "700 K": 275}, "D3(BJ)_dispersion's_part_of_PBE0's_value_kJ_per_mol": -6.3}, "saddle_in_PBE0-D3(BJ)": {"imaginary_wavenumber_cm⁻¹": 1603, "breaking": [{"bond": "H–H", "length_Å": 1.025, "order": 0.4}, {"bond": "Ru–C", "length_Å": 3.434, "order": 0.11}], "forming": [{"bond": "C–H", "length_Å": 1.461, "order": 0.36}, {"bond": "Ru–H", "length_Å": 1.714, "order": 0.38}], "moving_hydrogen's_intrinsic_charge_e": 0.18, "centre's_intrinsic_charge_e": 0.55, "atoms_Å": "Ru 0.000 0.000 0.000; C -1.138 1.503 -1.070; C -0.113 2.167 -0.346; C 0.971 3.030 -0.904; C 1.293 2.759 -2.363; C -0.332 1.911 1.044; C -1.477 1.086 1.174; C -1.979 0.817 -0.129; H -1.266 1.518 -2.140; H 0.672 4.078 -0.783; H 1.868 2.901 -0.292; H 0.446 2.998 -3.008; H 1.537 1.706 -2.511; H 2.140 3.363 -2.694; H 0.276 2.290 1.851; H -1.891 0.713 2.097; H -2.854 0.233 -0.363; C 1.787 -2.643 -1.270; C 2.428 -1.423 -1.054; C 3.288 -0.867 -2.142; C 2.197 -0.579 0.061; C 1.480 -0.847 1.287; C 1.919 -0.115 2.522; C 0.361 -1.697 1.345; H 1.985 -3.164 -2.198; H 1.529 -3.270 -0.425; H 2.918 -1.164 -3.124; H 4.297 -1.279 -2.042; H 3.358 0.219 -2.095; H 2.860 0.280 0.115; H 2.361 0.854 2.284; H 2.676 -0.705 3.048; H 1.084 0.040 3.207; H 0.243 -2.577 0.735; H -0.168 -1.736 2.290; H -0.160 -1.111 -1.296; H 0.580 -1.820 -1.283"}}, "rates": {"method": "Transition-state theory for this one path, with no tunnelling or recrossing, for a free precursor molecule in 100 Pa of the co-reactant. It's capped where the step or its reverse would outrun the collisions of hard spheres 5 Å across. Oxidative addition followed by reductive elimination, a common path on a centre with d electrons to spare, wasn't searched. It's the forward rate alone, in the high-pressure limit, so a small molecule at a reactor's pressure can be far slower, and a surface far faster. The rates aren't checked against measurements, and an error of 10 kJ/mol changes one 8-fold at 300 °C. The methods share their entropies, whose error can be tenfold too, and isn't in the spread.", "200 °C": {"log10_of_the_rate_per_s": {"ωB97M-V": -17.2, "PBE0-D3(BJ)": -17.4, "r²SCAN-D4": -18.3, "ωB97M(2)": -21.4, "CCSD(T)": -19.7}, "spread_across_methods_in_powers_of_ten": 4.2, "in_ωB97M-V": {"set_by": "the saddle", "ΔH_kJ_per_mol": 191, "log10_of_the_prefactor_of_exp(−ΔH/RT)_per_s": 3.8}}, "300 °C": {"log10_of_the_rate_per_s": {"ωB97M-V": -13.5, "PBE0-D3(BJ)": -12.3, "r²SCAN-D4": -13.0, "ωB97M(2)": -15.6, "CCSD(T)": -14.3}, "spread_across_methods_in_powers_of_ten": 3.3, "in_ωB97M-V": {"set_by": "the saddle", "ΔH_kJ_per_mol": 190, "log10_of_the_prefactor_of_exp(−ΔH/RT)_per_s": 3.8}}, "400 °C": {"log10_of_the_rate_per_s": {"ωB97M-V": -10.9, "PBE0-D3(BJ)": -9.2, "r²SCAN-D4": -9.3, "ωB97M(2)": -11.5, "CCSD(T)": -11.6}, "spread_across_methods_in_powers_of_ten": 2.4, "in_ωB97M-V": {"set_by": "the saddle", "ΔH_kJ_per_mol": 190, "log10_of_the_prefactor_of_exp(−ΔH/RT)_per_s": 3.8}}}, "species": [{"species": "Ru(EtCp)(dmpd)", "name": "(2,4-dimethylpentadienyl)(ethylcyclopentadienyl)ruthenium (DER)", "formula": "C14H20Ru", "spin": "singlet", "spins_tried": ["singlet", "triplet", "quintet"], "starts_relaxed": {"by the learned potential": 50, "by DFT, until clearly higher": 10}, "in_PBE0-D3(BJ)": {"bonds_to_the_centre": [{"ligand": "EtCp", "count": 1, "binds": "by 5 of its 5 possible donor atoms", "distances_Å": {"Ru–C": [2.184, 2.194, 2.194, 2.196, 2.214]}, "sum_of_those_bonds'_orders": 1.52, "ligand's_intrinsic_charge_e": -0.28}, {"ligand": "dmpd", "count": 1, "binds": "by 5 of its 5 possible donor atoms", "distances_Å": {"Ru–C": [2.143, 2.145, 2.157, 2.158, 2.165]}, "sum_of_those_bonds'_orders": 2.08, "ligand's_intrinsic_charge_e": -0.38}], "angles_degrees": {"EtCp–Ru–dmpd": [174]}, "centre's_charge_e": {"intrinsic": 0.66, "Bader": 0.68}, "dipole_moment_D": 0.98, "highest_filled_level_eV": -5.67, "orbital_gap_eV": 5.46, "zero_point_energy_kJ_per_mol": 794.5, "entropy_at_298_K_J_per_mol_K": 512, "strongest_harmonic_infrared_bands_[cm⁻¹,km/mol]": [[820, 31], [3029, 32], [3039, 72], [3126, 64], [3135, 68]], "atoms_Å": "Ru 0.000 0.000 0.000; C -0.755 1.883 0.842; C -1.859 0.993 0.677; C -2.767 0.521 1.766; C -3.389 -0.841 1.517; C -1.957 0.697 -0.707; C -0.925 1.401 -1.398; C -0.184 2.142 -0.436; H -0.428 2.300 1.782; H -2.206 0.508 2.704; H -3.559 1.267 1.899; H -2.611 -1.591 1.367; H -4.023 -0.834 0.629; H -4.010 -1.144 2.361; H -2.685 0.043 -1.160; H -0.755 1.388 -2.463; H 0.648 2.797 -0.640; C 0.215 -1.853 -1.083; C 1.432 -1.118 -1.140; C 2.002 -0.680 -2.457; C 2.065 -0.649 0.047; C 1.511 -0.682 1.359; C 2.156 0.170 2.414; C 0.302 -1.384 1.628; H -0.303 -1.953 -2.033; H 0.102 -2.718 -0.447; H 1.209 -0.567 -3.197; H 2.696 -1.436 -2.837; H 2.540 0.266 -2.378; H 2.931 -0.011 -0.092; H 2.676 1.029 1.987; H 2.882 -0.421 2.982; H 1.409 0.532 3.120; H 0.166 -2.413 1.333; H -0.154 -1.153 2.588"}}, {"species": "H2", "name": "hydrogen", "formula": "H2", "smiles": "[H][H]", "spin": "singlet"}, {"species": "Ru(EtCp)H", "name": "(ethylcyclopentadienyl)hydridoruthenium", "formula": "C7H10Ru", "spin": "singlet", "spins_tried": ["singlet", "triplet", "quintet"], "starts_relaxed": {"by the learned potential": 46, "by DFT, until clearly higher": 6}, "in_PBE0-D3(BJ)": {"bonds_to_the_centre": [{"ligand": "EtCp", "count": 1, "binds": "by 5 of its 5 possible donor atoms", "distances_Å": {"Ru–C": [2.069, 2.074, 2.097, 2.139, 2.218]}, "sum_of_those_bonds'_orders": 2.43, "ligand's_intrinsic_charge_e": -0.1}, {"ligand": "H", "count": 1, "distances_Å": {"Ru–H": 1.666}, "bond_order": 0.71, "relaxed_force_constant_N_per_m": 187, "ligand's_intrinsic_charge_e": -0.34}], "angles_degrees": {"EtCp–Ru–H": [134]}, "centre's_charge_e": {"intrinsic": 0.44, "Bader": 0.54}, "dipole_moment_D": 1.92, "highest_filled_level_eV": -5.63, "orbital_gap_eV": 3.96, "zero_point_energy_kJ_per_mol": 385.2, "entropy_at_298_K_J_per_mol_K": 384, "strongest_harmonic_infrared_bands_[cm⁻¹,km/mol]": [[585, 29], [661, 32], [822, 53], [1846, 401], [3124, 29]], "atoms_Å": "Ru 0.000 0.000 0.000; C -0.316 2.008 -0.389; C -0.602 1.721 0.988; C 0.011 2.332 2.202; C 1.426 2.843 2.005; C -1.686 0.772 0.980; C -2.119 0.548 -0.359; C -1.241 1.263 -1.200; H 0.445 2.678 -0.757; H -0.010 1.591 3.006; H -0.637 3.155 2.529; H 1.825 3.243 2.938; H 1.460 3.644 1.263; H 2.074 2.036 1.662; H -2.119 0.328 1.865; H -2.911 -0.114 -0.673; H -1.252 1.250 -2.280; H 1.573 -0.099 0.540"}}, {"species": "Hdmpd", "name": "2,4-dimethyl-1,3-pentadiene", "formula": "C7H12", "smiles": "C=C(C)C=C(C)C", "spin": "singlet"}], "notes_on_the_results": {"doubts": ["ωB97M-V's reaction energy is 26 kJ/mol below CCSD(T)'s 288 (both electronic), so the main value is unsure."]}, "run_times": ["search over shapes, conformers and spins, with the learned potential OrbMol-v2, 4 runs (2 to 35 atoms): 10 to 412 s each on 4 vCPUs (AMD EPYC).", "PBE0-D3(BJ) relaxations and vibrations, in the DFT code (35 atoms): 1,211 s on 16 vCPUs (AMD EPYC).", "single points in four functionals, with PBE0's charges and bond orders, in the DFT code, 2 runs (35 to 37 atoms): 325 to 491 s each on 16 vCPUs (AMD EPYC).", "PBE0-D3(BJ) relaxations and vibrations, in the DFT code (2 atoms): 3 s on 4 vCPUs (AMD EPYC).", "single points in four functionals, with PBE0's charges and bond orders, in the DFT code (2 atoms): 10 s on 4 vCPUs (AMD EPYC).", "PBE0-D3(BJ) relaxations and vibrations, in the DFT code, 2 runs (18 to 19 atoms): 32 to 688 s each on 8 vCPUs (AMD EPYC).", "single points in four functionals, with PBE0's charges and bond orders, in the DFT code, 2 runs (18 to 19 atoms): 45 to 541 s each on 8 vCPUs (AMD EPYC).", "PBE0 single points without and with spin–orbit coupling, in the DFT code, 2 runs (35 to 37 atoms): 20 to 66 s each on 16 vCPUs (AMD EPYC).", "CCSD(T) in a triple-zeta basis, and MP2 in a quadruple-zeta one, in the DFT code, 2 runs (35 to 37 atoms): 172 to 212 s each on one H200.", "PBE0 single points without and with spin–orbit coupling, in the DFT code, 2 runs (2 to 19 atoms): 3 to 7 s each on 4 vCPUs (AMD EPYC).", "CCSD(T) in a triple-zeta basis, and MP2 in a quadruple-zeta one, in the DFT code (2 atoms): 3 s on 4 vCPUs (AMD EPYC).", "PBE0 single points without and with spin–orbit coupling, in the DFT code (18 atoms): 34 s on 8 vCPUs (AMD EPYC).", "CCSD(T) in a triple-zeta basis, and MP2 in a quadruple-zeta one, in the DFT code, 2 runs (18 to 19 atoms): 115 to 500 s each on 16 vCPUs (AMD EPYC).", "search for the saddle point, with the learned potential OrbMol-v2 (37 atoms): 1,503 s on 4 vCPUs (AMD EPYC).", "PBE0-D3(BJ) saddle search and vibrations, in the DFT code (37 atoms): 1,173 s on 16 vCPUs (AMD EPYC)."]}